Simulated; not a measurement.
{"material": "amorphous SiO₂/largely crystalline HfO₂ with an oxide layer of 75% Tl and 25% Al", "family": "dipole layers between amorphous silica and largely crystalline hafnia", "design": {"dopant": "Al", "codopant": "Tl", "share": 75}, "added_cations_1e14_per_cm2": {"Al": 1.81, "Tl": 5.44}, "method": "Learned potentials made this structure. NEP89 quenched the two films, and PET-MAD relaxed them, and then, with every mass set to 25 u, melted the middle of the stack at 5000 K, held it at 3200 K for 4.5 ps, cooled it to 1400 K in 9 ps and then to 100 K, and relaxed it. r²SCAN at 500 eV (PAW, Γ point, dipole correction) then relaxed it for up to 12 steps, towards 0.12 eV/Å. Atoms tagged 0 stayed where the potentials put them, and those tagged 2 moved as one body. The undoped stacks' and crystalline oxides' values were calculated beforehand in the DFT code, with the same PAW files. A threshold shift is the vacuum step of a blank, which is the same stack with a layer of HfO₂, less this stack's.", "check_against_measurements": "This method missed its check: for six elements, differences between mean shifts were 0.32 V off, where 0.25 was allowed and predicting no change gives 0.44. That supports a large change's direction, and not its size. The other quantities are unchecked. Measured with Al alone, in other stacks: +40 mV for each 10¹⁴/cm² (Suarez-Segovia et al., IEEE Electron Device Letters), and +0.12 V for 0.56 nm of its oxide (Zheng et al., IEEE Transactions on Electron Devices, 2022). No measured shift was compared for Tl.", "limits": "There is no silicon channel, gate metal or fixed charge, and the layer was put at the interface by hand. The potentials have no explicit long-range electrostatics. PET-MAD's energies favour large dipoles more than r²SCAN's do, so it probably exaggerates differences between layers. The slab's free faces can set its gap. The melt's height is fixed by an assumed volume for each oxide, which the added thickness mostly repeats.", "note": "This is one small glass. Its step scatters from glass to glass by 0.6 to 1.2 V, depending on the layer, so only the mean of many is a prediction. A state's shares are as the DFT code divides it among the atoms, and another division would give other shares.", "zero_of_the_shifts": "The blank only adds HfO₂ to HfO₂, which should shift nothing, yet its vacuum step lies 0.26 ± 0.05 V from that of the stack with no layer, for an unknown cause. So the zero of these shifts is unsure by about that much, and those from the blank were mostly more negative than the measured ones.", "threshold_shift_of_all_cells_V": {"mean": -1.077, "standard_error": 0.091, "cells": 123, "mean_from_the_stack_with_no_layer": -0.815}, "r2SCAN": {"vacuum_step_hafnia_less_silica_eV": -1.041, "slab_gap_eV": 3.36, "highest_filled_state_shares": {"O": 0.6, "Si": 0.0, "Hf": 0.06, "Tl": 0.34, "Al": 0.0}, "lowest_empty_state_shares": {"O": 0.32, "Si": 0.01, "Hf": 0.05, "Tl": 0.62, "Al": 0.0}, "threshold_shift_V": -0.329, "largest_force_left_eV_per_angstrom": 0.284, "dopants": {"Al": {"effective_coordination_number": 3.97, "oxygen_bond_angstrom": 1.753, "share_of_its_oxygens_on_Si": 0.14, "share_of_its_oxygens_on_Hf": 0.86}, "Tl": {"effective_coordination_number": 4.02, "oxygen_bond_angstrom": 2.683, "share_of_its_oxygens_on_Si": 0.54, "share_of_its_oxygens_on_Hf": 0.58}}, "Si_O_Si_bridges": 45, "oxygens_on_one_Si": 7, "O_O_bonds": 0}, "structure_from_the_learned_potentials": {"cell_angstrom": [10.5, 10.5, 29.0], "elements": "O O Si O O O O Si Si O O Si O O O Si O O Si Si Si O O Si O O O Si O O Si Si O O O O O Si Si O O O Si Si O O Si O O Si O O O O O O O O O Si O Si Si O O O O Si Si O O Si Hf O O O Hf Hf O O O Hf O Hf O Hf Hf O O Hf Hf O O O O Hf O O O O Hf Hf O Hf Hf O O O O O O O O O Hf Hf Hf Hf O O O O O Hf O O Hf O O O O Hf O O O Hf Hf O O O Hf O O O Tl O O O O O Tl Al Tl O Al Tl Tl Tl", "tags": "10001011101011000110110111110011001110110101000100010101111001010000100011221212111121222222212221121212211211221112122212211111111212221122122111111111111111", "positions_angstrom": [[0.351, 4.158, 11.802], [0.514, 7.755, 8.102], [7.578, 5.099, 6.14], [5.448, 2.96, 7.494], [1.286, 10.246, 13.078], [6.96, 9.418, 5.923], [10.396, 8.338, 13.962], [9.751, 5.24, 11.347], [2.634, 0.564, 9.616], [1.35, 4.02, 5.556], [3.62, 0.663, 13.872], [0.034, 3.964, 6.54], [1.32, 1.411, 9.921], [7.65, 2.203, 12.296], [3.249, 5.728, 5.786], [6.077, 6.374, 8.394], [7.47, 6.648, 5.566], [10.114, 6.147, 10.029], [0.988, 2.645, 11.097], [3.808, 7.034, 6.55], [7.321, 3.294, 11.092], [8.396, 4.474, 10.975], [5.039, 7.69, 5.721], [9.617, 1.548, 15.941], [0.377, 5.756, 14.552], [10.027, 1.884, 11.407], [7.378, 2.436, 9.702], [5.46, 5.63, 11.402], [6.71, 7.757, 7.827], [0.316, 5.029, 7.732], [7.862, 0.914, 9.285], [2.575, 0.666, 12.656], [4.504, 6.445, 7.924], [2.979, 3.756, 7.627], [2.166, 5.305, 16.581], [3.113, 0.064, 11.167], [9.485, 6.393, 12.454], [4.164, 3.02, 8.451], [9.809, 6.814, 13.989], [10.287, 0.139, 15.38], [4.05, 3.232, 5.303], [2.119, 6.084, 9.324], [5.555, 2.891, 5.888], [10.423, 9.952, 13.925], [9.461, 0.794, 8.734], [3.743, 1.508, 8.86], [9.966, 0.881, 7.204], [8.016, 0.161, 10.727], [0.534, 10.145, 6.892], [2.902, 4.169, 6.036], [2.411, 9.718, 8.631], [6.077, 6.263, 10.009], [6.595, 4.036, 5.376], [5.956, 4.04, 11.541], [0.008, 2.388, 6.928], [9.14, 0.009, 13.074], [5.799, 6.427, 12.707], [2.047, 3.66, 10.27], [3.746, 5.641, 11.329], [0.559, 6.25, 8.742], [9.084, 4.483, 5.974], [8.773, 1.042, 11.899], [1.488, 8.949, 7.546], [4.386, 4.176, 9.536], [8.576, 0.774, 6.394], [6.12, 1.372, 5.713], [6.996, 5.216, 7.675], [7.029, 0.372, 6.649], [3.002, 4.904, 10.046], [2.605, 8.134, 6.66], [6.599, 0.377, 8.273], [6.583, 7.89, 6.202], [3.801, 0.522, 15.954], [5.55, 8.898, 19.304], [6.503, 5.548, 23.689], [1.584, 0.3, 21.883], [4.334, 7.189, 19.673], [2.695, 9.047, 22.165], [8.452, 6.854, 14.864], [9.361, 3.798, 21.684], [8.559, 7.852, 17.701], [1.642, 5.757, 18.553], [5.358, 1.893, 16.298], [0.468, 4.416, 16.069], [4.061, 2.05, 23.653], [1.574, 1.718, 18.408], [0.109, 0.296, 23.27], [4.114, 0.3, 21.689], [9.31, 2.049, 23.644], [2.698, 2.049, 22.174], [7.945, 5.547, 22.161], [9.308, 5.552, 23.64], [6.505, 9.043, 23.689], [9.866, 1.733, 17.557], [1.252, 2.048, 23.697], [5.36, 0.294, 23.274], [4.112, 3.797, 21.69], [8.584, 9.045, 20.054], [8.208, 2.054, 19.992], [6.831, 3.795, 21.882], [6.773, 8.94, 17.757], [5.358, 7.295, 23.267], [0.665, 7.56, 18.494], [5.359, 3.796, 23.275], [7.947, 2.047, 22.166], [3.238, 7.264, 17.978], [2.862, 5.721, 20.056], [1.582, 3.798, 21.883], [5.651, 1.495, 19.01], [0.067, 5.473, 19.828], [9.359, 7.296, 21.678], [6.831, 0.296, 21.879], [0.682, 10.335, 18.669], [5.508, 9.574, 16.422], [4.327, 0.303, 19.685], [0.106, 3.797, 23.272], [6.95, 1.872, 17.571], [2.695, 5.549, 22.167], [1.251, 5.55, 23.691], [9.363, 0.301, 21.682], [1.996, 2.166, 12.362], [4.109, 7.295, 21.683], [6.504, 2.044, 23.693], [2.088, 8.993, 18.01], [7.83, 0.081, 18.055], [0.19, 2.074, 19.938], [9.36, 0.444, 19.518], [5.454, 5.66, 19.454], [2.444, 1.994, 16.502], [2.557, 9.316, 16.082], [2.901, 1.821, 19.944], [0.106, 7.297, 23.264], [3.262, 0.22, 18.005], [1.578, 7.298, 21.872], [4.061, 9.045, 23.639], [7.945, 9.046, 22.159], [9.566, 3.676, 19.463], [2.987, 9.022, 19.995], [6.829, 7.297, 21.872], [1.253, 9.044, 23.689], [9.427, 7.235, 19.534], [9.31, 9.048, 23.634], [4.06, 5.55, 23.644], [8.111, 5.654, 19.841], [3.844, 7.228, 15.501], [9.556, 5.346, 17.06], [10.338, 2.77, 15.152], [8.018, 1.659, 15.745], [7.576, 3.712, 18.107], [6.706, 6.257, 17.137], [4.138, 3.788, 17.552], [6.867, 5.256, 18.602], [6.625, 8.478, 13.398], [0.894, 3.764, 18.159], [8.339, 6.507, 16.561], [2.798, 4.212, 13.645], [6.719, 3.48, 14.536], [2.063, 7.922, 11.586]]}, "structure_after_r2SCAN": {"cell_angstrom": [10.5, 10.5, 29.0], "elements": "O O Si O O O O Si Si O O Si O O O Si O O Si Si Si O O Si O O O Si O O Si Si O O O O O Si Si O O O Si Si O O Si O O Si O O O O O O O O O Si O Si Si O O O O Si Si O O Si Hf O O O Hf Hf O O O Hf O Hf O Hf Hf O O Hf Hf O O O O Hf O O O O Hf Hf O Hf Hf O O O O O O O O O Hf Hf Hf Hf O O O O O Hf O O Hf O O O O Hf O O O Hf Hf O O O Hf O O O Tl O O O O O Tl Al Tl O Al Tl Tl Tl", "tags": "10001011101011000110110111110011001110110101000100010101111001010000100011221212111121222222212221121212211211221112122212211111111212221122122111111111111111", "positions_angstrom": [[0.267, 4.141, 11.686], [0.514, 7.755, 8.102], [7.578, 5.099, 6.14], [5.448, 2.96, 7.494], [1.28, 10.198, 13.011], [6.96, 9.418, 5.923], [10.372, 8.288, 13.832], [9.682, 5.221, 11.247], [2.624, 0.569, 9.608], [1.35, 4.02, 5.556], [3.65, 0.541, 13.777], [0.034, 3.964, 6.54], [1.321, 1.435, 9.91], [7.658, 2.202, 12.268], [3.249, 5.728, 5.786], [6.077, 6.374, 8.394], [7.47, 6.648, 5.566], [10.042, 6.162, 9.963], [1.016, 2.652, 11.142], [3.808, 7.034, 6.55], [7.282, 3.275, 11.059], [8.323, 4.47, 10.876], [5.039, 7.69, 5.721], [9.627, 1.437, 15.831], [0.295, 5.743, 14.449], [10.057, 1.837, 11.43], [7.348, 2.41, 9.679], [5.482, 5.625, 11.404], [6.71, 7.757, 7.827], [0.316, 5.029, 7.732], [7.862, 0.901, 9.279], [2.553, 0.643, 12.598], [4.504, 6.445, 7.924], [2.979, 3.756, 7.627], [2.192, 5.141, 16.37], [3.113, 0.054, 11.131], [9.381, 6.356, 12.36], [4.164, 3.02, 8.451], [9.743, 6.793, 13.864], [10.304, 0.026, 15.32], [4.05, 3.232, 5.303], [2.095, 6.064, 9.373], [5.555, 2.891, 5.888], [10.423, 9.897, 13.838], [9.461, 0.794, 8.734], [3.743, 1.508, 8.86], [9.966, 0.881, 7.204], [8.014, 0.149, 10.716], [0.534, 10.145, 6.892], [2.902, 4.169, 6.036], [2.411, 9.718, 8.631], [6.096, 6.255, 10.001], [6.595, 4.036, 5.376], [5.934, 4.018, 11.551], [0.008, 2.388, 6.928], [9.117, -0.022, 13.05], [5.906, 6.427, 12.685], [2.108, 3.639, 10.332], [3.798, 5.692, 11.317], [0.559, 6.25, 8.742], [9.084, 4.483, 5.974], [8.78, 1.031, 11.88], [1.488, 8.949, 7.546], [4.391, 4.182, 9.527], [8.576, 0.774, 6.394], [6.12, 1.372, 5.713], [6.996, 5.216, 7.675], [7.029, 0.372, 6.649], [3.022, 4.9, 10.102], [2.605, 8.134, 6.66], [6.599, 0.377, 8.273], [6.583, 7.89, 6.202], [3.882, 0.258, 15.825], [5.632, 8.753, 19.154], [6.588, 5.384, 23.516], [1.669, 0.136, 21.71], [4.404, 7.072, 19.498], [2.78, 8.883, 21.992], [8.399, 6.859, 14.761], [9.446, 3.634, 21.511], [8.779, 7.81, 17.54], [1.757, 5.551, 18.357], [5.289, 1.778, 16.098], [0.446, 4.356, 15.854], [4.146, 1.886, 23.48], [1.63, 1.553, 18.186], [0.194, 0.132, 23.097], [4.199, 0.137, 21.516], [9.395, 1.886, 23.471], [2.783, 1.886, 22.0], [8.03, 5.383, 21.988], [9.393, 5.388, 23.467], [6.59, 8.879, 23.516], [9.894, 1.61, 17.441], [1.337, 1.884, 23.524], [5.445, 0.13, 23.101], [4.197, 3.633, 21.516], [8.651, 8.884, 19.882], [8.292, 1.947, 19.816], [6.916, 3.631, 21.709], [6.876, 8.752, 17.604], [5.443, 7.131, 23.094], [0.778, 7.352, 18.323], [5.444, 3.632, 23.102], [8.032, 1.883, 21.994], [3.329, 7.082, 17.812], [2.961, 5.576, 19.903], [1.666, 3.634, 21.71], [5.697, 1.322, 18.918], [0.19, 5.298, 19.657], [9.444, 7.132, 21.505], [6.916, 0.132, 21.706], [0.724, 10.173, 18.453], [5.598, 9.435, 16.308], [4.398, 0.06, 19.526], [0.191, 3.634, 23.099], [6.856, 1.738, 17.314], [2.78, 5.385, 21.994], [1.336, 5.386, 23.518], [9.448, 0.137, 21.509], [1.999, 2.151, 12.407], [4.194, 7.131, 21.51], [6.589, 1.88, 23.52], [2.131, 8.806, 17.825], [7.828, -0.03, 17.901], [0.291, 1.91, 19.763], [9.392, 0.299, 19.31], [5.59, 5.545, 19.399], [2.43, 1.712, 16.266], [2.612, 9.08, 15.915], [2.951, 1.59, 19.805], [0.191, 7.133, 23.091], [3.322, 0.028, 17.85], [1.663, 7.134, 21.699], [4.146, 8.882, 23.466], [8.03, 8.882, 21.986], [9.69, 3.498, 19.31], [3.047, 8.831, 19.827], [6.914, 7.133, 21.699], [1.338, 8.88, 23.516], [9.548, 7.072, 19.369], [9.395, 8.884, 23.462], [4.144, 5.386, 23.472], [8.226, 5.495, 19.636], [3.762, 6.874, 15.27], [9.515, 5.198, 16.923], [10.307, 2.672, 15.03], [8.032, 1.522, 15.604], [7.377, 3.599, 17.823], [6.788, 6.408, 17.124], [4.285, 3.484, 18.86], [6.947, 5.188, 18.428], [6.553, 8.57, 13.26], [0.933, 3.602, 17.942], [8.426, 6.484, 16.444], [3.592, 3.296, 14.658], [7.217, 3.737, 14.471], [2.184, 7.798, 11.709]]}, "run_times": ["melt and quench of 2 cells with the learned potential PET-MAD, 64 runs (158 atoms): 2,006 to 5,754 s each on 4 vCPUs (AMD EPYC, Intel Xeon).", "r²SCAN relaxation, 123 runs (158 atoms): 98 to 1,261 s each on 16 vCPUs (AMD EPYC, Intel Xeon).", "HSE06 single point, 4 runs (158 atoms): 378 to 661 s each on 16 vCPUs (AMD EPYC, Intel Xeon)."]}